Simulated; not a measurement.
{"formula": "Sr2PbMnBr8", "space_group": "P2/m", "property": "refractive index and optical absorption", "method": {"name": "r²SCAN+U+rVV10 by independent particles, moved to HSE06's gap, without excitons, local fields, phonons or spin–orbit coupling", "program": "dft", "known_error": "We have no test on magnets, and in our tests on 54 other crystals with direct gaps over 1.2 eV, it missed the refractive index measured below the gap by 3% on average."}, "notes": ["In a magnet one shift for all transitions is crude, and those within an ion's own shell, which colour many such crystals, are missing. If p, d or f levels of Pb form a band edge, spin–orbit coupling mixes them, which can brighten a weak or forbidden transition, though not one that parity forbids.", "Spin–orbit coupling, which is left out, narrows the band gap by an estimated 0.58 eV, and may move the onsets by as much.", "The onsets share the error of HSE06's gap. In our tests on 44 magnetic insulators of 3d metals, HSE06 missed the measured gap, mostly an edge of absorption, by 0.7 eV on average, and was usually too wide.", "The remaining notes are on the crystal's structure and ground state.", "In our tests on five chlorides and bromides, the gap in r²SCAN with a U was up to 1.5 eV too narrow.", "With spin–orbit coupling a gap in r²SCAN+U+rVV10 is usually too narrow, so it needn't be nearer the real one than the gap without.", "r²SCAN+U+rVV10 can choose the wrong magnetic order, or give one to a crystal that really has none."], "values": {"refractive_index_at_long_wavelengths": 1.91, "electronic_permittivity": 3.63, "refractive_index_at_589_nm": 1.96, "refractive_index_at_589_nm_by_polarisation": {"at 40° from a": 1.92, "at 40° from c": 1.96, "along b": 2.01}, "birefringence_at_long_wavelengths": 0.078, "birefringence_at_589_nm": 0.091, "abbe_number": 22, "onset_of_direct_absorption_at_1_per_μm_eV": 4.51, "onset_above_band_gap_eV": 0.24, "onset_of_direct_absorption_at_10_per_μm_eV": 4.62, "direct_absorption_at_589_nm_per_μm": 0, "efficiency_of_an_ideal_solar_cell_0.5_μm_thick_by_direct_absorption_percent": 0.0}, "structure": {"cell": {"a": 6.623, "b": 8.839, "c": 6.945, "beta": 89.85}, "sites": [["Sr", "2i", 0, 0.26, 0], ["Pb", "1g", 0.5, 0, 0.5], ["Mn", "1h", 0.5, 0.5, 0.5], ["Br", "2m", 0.252, 0, 0.8587], ["Br", "2n", 0.2692, 0.5, 0.8264], ["Br", "4o", 0.2654, 0.2749, 0.358]], "relaxed_in": "r²SCAN+U+rVV10 (U = 1.7 eV on Mn)", "starting_structure": "a calculated one from the Alexandria database"}, "ground_state": {"method": "r²SCAN+U+rVV10", "program": "dft", "energy_above_hull_meV_per_atom": 64, "magnetic_order": "antiferromagnetic"}, "notes_on_the_results": {"notes": ["Every transition is moved up by 0.51 eV, which makes the least direct gap 4.30 eV, as in HSE06. The band gap in HSE06 is 4.27 eV, and without phonons nothing is absorbed between the two.", "The transition across r²SCAN+U+rVV10's least direct gap is forbidden or nearly so: its Kane energy 2|p|²/m is under 0.01 eV. The first transition at that point whose mean Kane energy is 1 eV or more lies 0.50 eV higher.", "The polarisations' onsets lie close together: their spread, from where one reaches 1 per μm to where all do, is 0.01 eV.", "Up to 11 eV, the mean ε₂, smoothed by 0.1 eV, has peaks of 4.5 at 5.7 eV, 4.2 at 6.5 eV, 4.1 at 7.5 eV and 3.9 at 9.7 eV."]}, "run_times": {"this_property": ["HSE06 single point with band energies (24 atoms, 8 k-points, bands at 4 k-points, spin-polarised): 74 s on 32 vCPUs (Intel Xeon).", "r²SCAN+U+rVV10 single point with independent-particle optics (24 atoms, 54 k-points, 274 bands, k·p interpolation between the k-points, spin-polarised): 3.4 min on 16 vCPUs (Intel Xeon).", "r²SCAN+U+rVV10 single point with independent-particle optics (24 atoms, 54 k-points, 1 k-point for the optics, 95 empty bands, spin-polarised): 84 s on 16 vCPUs (Intel Xeon).", "Together these used 1.9 vCPU-hours."]}}